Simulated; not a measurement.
{"formula": "RbNaPtF6", "space_group": "P312", "property": "relaxed structure and formation energy", "method": {"name": "r²SCAN", "program": "our DFT code", "known_error": "On oxides and halides in our tests, it missed measured formation enthalpies by 0.07 eV per atom and volumes by 1% on average. Its competing phases and elements may have used any of our builds. Put on one zero, their energies agreed within 0.13 meV per atom in nine of ten, but about one magnetic run in fifty ended in another state."}, "notes": ["A learned potential took the relaxation's first steps, and DFT finished it. No distortion of lower symmetry was looked for, except any that an order of spins or orbitals brings, so the crystal may be unstable against one.", "The values with spin–orbit coupling rest on a further run, with no atom moved. All the others leave it out. In our tests on six compounds, our DFT code and VASP differed by 0.01 eV per atom on average in the coupling's effect on the formation energy.", "The hull is built from a list of measured and predicted phases of these elements, in the same method. Most of those were relaxed by a learned potential and then loosely by DFT, which in a few left the potential's cell as it was.", "In our tests the cohesive energies of 22 transition metals missed by 0.4 eV per atom on average, and a compound carries its elements' errors in proportion.", "The formation energy is relative to bcc Rb, bcc Na, fcc Pt and F₂ molecules.", "Our list of phases has no other structure of this formula, so none was compared.", "In our tests on compounds of Rh, Ir, Pd, Pt or Au with oxygen or a halogen, the gap in r²SCAN was typically 30 to 50% narrower than HSE06's, which may itself be too wide.", "With spin–orbit coupling a gap in r²SCAN is usually too narrow, so it needn't be nearer the real one than the gap without."], "structure": {"cell": {"a": 5.686, "c": 5.915}, "sites": [["Rb", "1a", 0, 0, 0], ["Na", "1d", "1/3", "2/3", 0.5], ["Pt", "1f", "2/3", "1/3", 0.5], ["F", "6l", 0.3888, 0.0464, 0.686]], "relaxed_in": "r²SCAN", "before_relaxation": {"source": "a calculated one from the Alexandria database", "space_group": "P312", "cell": {"a": 5.816, "c": 5.892}, "sites": [["Rb", "1a", 0, 0, 0], ["Na", "1d", "1/3", "2/3", 0.5], ["Pt", "1f", "2/3", "1/3", 0.5], ["F", "6l", 0.3909, 0.0475, 0.6891]]}}, "values": {"formation_energy_eV_per_atom": -2.323, "energy_above_hull_meV_per_atom": 26, "cohesive_energy_eV_per_atom": 3.74, "band_gap_eV": 3.41, "gap_is_direct": true, "least_direct_gap_eV": 3.41, "density_g_per_cm3": 4.19, "volume_Å3_per_atom": 18.4, "magnetic_order": "none", "formation_energy_with_spin_orbit_eV_per_atom": -2.339, "band_gap_with_spin_orbit_eV": 3.1, "least_direct_gap_with_spin_orbit_eV": 3.1, "dimensions_of_bonding": 3, "is_polar": false, "nearest_neighbours_Å": {"Pt–F": 1.95, "Na–F": 2.3, "Rb–F": 2.8}, "neighbours": {"Rb": "6 F at 2.80 Å [RbF₆ octahedron, angles 81 to 106°]", "Na": "6 F at 2.30 Å [NaF₆ octahedron, angles 71 to 99°]", "Pt": "6 F at 1.95 Å [PtF₆ octahedron]", "F": "1 Pt at 1.95 Å, 1 Na at 2.30 Å and 1 Rb at 2.80 Å"}, "shortest_distances_of_other_pairs_Å": {"Na–Pt": 3.28}, "lowest_mixture_of_other_formulas": [{"formula": "Na2PtF6", "space_group": "P321", "share_of_atoms": 0.5, "formation_energy_eV_per_atom": -2.306, "structure_is_from": "the Materials Project"}, {"formula": "Rb2PtF6", "space_group": "P-3m1", "share_of_atoms": 0.5, "formation_energy_eV_per_atom": -2.391, "structure_is_from": "the Materials Project"}], "energy_above_that_mixture_meV_per_atom": 26}, "notes_on_the_results": {"notes": ["Through its 6 F, Na shares edges with 3 Pt. Through its 6 F, Pt shares edges with 3 Na. That count leaves out Rb.", "No moments survive from a start with parallel spins.", "The band gap is direct, at L. The conduction bands are as low at a point near k = (0.66, −0.32, 0.15), to within 0.01 eV. Here k is in the reciprocal axes of the conventional cell."]}, "run_times": {"relaxation_and_ground_state": ["The learned potential PET-MAD, first guess at the structure, which DFT may not use (9 atoms): 11 s on 4 vCPUs (Intel Xeon).", "Our DFT code, r²SCAN single point, 3 runs (9 atoms): from 6 s (4×4×4 k-mesh) to 24 s (7×7×7 k-mesh) on 4 vCPUs, summing to 39 s.", "Our DFT code, r²SCAN relaxation (9 atoms, 4×4×4 k-mesh, 5 steps): 17 s on 4 vCPUs (Intel Xeon).", "Our DFT code, r²SCAN single point with band energies, 3 runs (9 atoms, 4×4×4 k-mesh): from 10 s (bands at 42 k-points) to 18 s (bands at 38 k-points) on 4 vCPUs, summing to 41 s.", "Our DFT code, r²SCAN+SOC single point with band energies (9 atoms, 4×4×4 k-mesh, bands at 9 k-points): 15 s on 4 vCPUs (AMD EPYC).", "Our DFT code, r²SCAN+SOC single point with band energies (9 atoms, 4×4×4 k-mesh, with a search for the band edges over many further k-points): 10 s on 16 vCPUs (AMD EPYC).", "Together these used 11 vCPU-minutes."]}}